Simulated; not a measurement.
{"formula": "HfTi6Sn", "space_group": "Amm2", "property": "relaxed structure and formation energy", "method": {"name": "r²SCAN", "program": "dft", "known_error": "On alloys and other crystals with few anions or none in our tests, it missed measured formation enthalpies by 0.05 eV per atom and volumes by 1.5% on average. Its competing phases and elements may have used any of our builds. Put on one zero, their energies agreed within 0.13 meV per atom in nine of ten, but about one magnetic run in fifty ended in another state."}, "notes": ["The values with spin–orbit coupling rest on a further run, with no atom moved and the spins started along c. All the others leave it out.", "The hull is built from a list of measured and predicted phases of these elements, in the same method. Most of those were relaxed by a learned potential and then loosely by DFT, which in a few left the potential's cell as it was.", "In our tests the cohesive energies of 22 transition metals missed by 0.4 eV per atom on average, and a compound carries its elements' errors in proportion.", "The states at the Fermi level are averaged over about 0.1 eV.", "A label such as Ti1 counts that element's sites, in the structure's order.", "The formation energy is relative to hcp Hf, ω-Ti (lower in r²SCAN than its usual form) and grey Sn.", "Our list of phases has no other structure of this formula, so none was compared.", "r²SCAN puts grey tin, the reference for Sn, about 0.1 eV per atom too far below white tin, the metal (against the real difference in Mehl et al., arXiv:2010.07168). So a metal's formation energy can be about 0.1 eV too high for each Sn atom, as our fit to measured intermetallics also finds, with a wide scatter. That changes its energy above the hull only where elemental Sn is a competing phase.", "r²SCAN can give a metal moments that are too large, or that the real one lacks, and can choose the wrong order."], "values": {"formation_energy_eV_per_atom": -0.104, "energy_above_hull_meV_per_atom": 74, "cohesive_energy_eV_per_atom": 4.82, "band_gap_eV": 0.0, "states_at_fermi_level_per_eV_per_atom": 0.75, "unenhanced_sommerfeld_coefficient_mJ_per_K2_per_mol_of_atoms": 1.76, "density_g_per_cm3": 6.57, "volume_Å3_per_atom": 18.47, "magnetic_order": "ferromagnetic", "kind_of_order_is_decided_in_this_method": true, "net_moment_μB_per_formula_unit": 4.42, "formation_energy_with_spin_orbit_eV_per_atom": -0.106, "band_gap_with_spin_orbit_eV": 0.0, "states_at_fermi_level_with_spin_orbit_per_eV_per_atom": 0.76, "dimensions_of_bonding": 3, "is_polar": true, "nearest_neighbours_Å": {"Ti–Ti": 2.76, "Hf–Ti": 2.84, "Ti–Sn": 2.92}, "neighbours": {"Hf": "12 Ti at 2.84 to 3.42 Å and 2 Sn at 3.37 Å", "Ti1": "8 Ti (4 at 2.81, 2 at 2.82 and 2 at 3.03 Å), 2 Sn at 3.16 Å and 2 Hf at 3.42 Å", "Ti2": "8 Ti (4 at 2.76, 2 at 2.87 and 2 at 2.97 Å) and 2 Hf at 3.06 Å", "Ti3": "9 Ti at 2.76 to 3.47 Å, 2 Hf at 2.84 and 3.00 Å and 2 Sn at 2.98 Å", "Ti4": "9 Ti at 2.81 to 3.47 Å, 2 Hf at 2.92 Å and 2 Sn at 2.92 Å", "Sn": "10 Ti (4 at 2.92, 4 at 2.98 and 2 at 3.16 Å) and 2 Hf at 3.37 Å"}, "lowest_mixture_of_other_formulas": [{"formula": "Ti3Sn", "space_group": "Pm-3n", "share_of_atoms": 0.5, "formation_energy_eV_per_atom": -0.344, "structure_is_by_analogy": true}, {"formula": "HfTi2", "space_group": "P6/mmm", "share_of_atoms": 0.375, "formation_energy_eV_per_atom": -0.017, "structure_is_from": "OQMD"}, {"formula": "Ti", "share_of_atoms": 0.125}], "energy_above_that_mixture_meV_per_atom": 74}, "structure": {"cell": {"a": 4.566, "b": 6.846, "c": 9.455}, "sites": [["Hf", "2a", 0, 0, 0], ["Ti", "2a", 0, 0, 0.4939], ["Ti", "2b", 0.5, 0, 0.7839], ["Ti", "4d", 0, 0.2208, 0.7452], ["Ti", "4e", 0.5, 0.2357, 0.52], ["Sn", "2b", 0.5, 0, 0.2624]], "relaxed_in": "r²SCAN", "before_relaxation": {"source": "a calculated one from the Alexandria database", "space_group": "Amm2", "cell": {"a": 4.68, "b": 6.37, "c": 9.835}, "sites": [["Hf", "2a", 0, 0, 0], ["Ti", "2a", 0, 0, 0.4915], ["Ti", "2b", 0.5, 0, 0.801], ["Ti", "4d", 0, 0.2215, 0.7427], ["Ti", "4e", 0.5, 0.2191, 0.5335], ["Sn", "2b", 0.5, 0, 0.2723]]}}, "notes_on_the_results": {"notes": ["DFT reaches this structure both by itself and after a learned potential has taken the relaxation's first steps. No distortion of lower symmetry was looked for, except any that an order of spins or orbitals brings, so the crystal may be unstable against one."]}, "run_times": {"relaxation_and_ground_state": ["The learned potential PET-MAD, first guess at the structure, which DFT may not use (8 atoms): 16 s on 4 vCPUs (AMD EPYC).", "r²SCAN single point, 30 runs: from 19 s (8 atoms, 288 k-points, light settings) to 2.0 min (8 atoms, 288 k-points, spin-polarised, light settings) on 4 vCPUs (Intel Xeon), summing to 29 min.", "r²SCAN single point, 41 runs (spin-polarised): from 21 s (8 atoms, 288 k-points, light settings) to 4.2 min (16 atoms, 144 k-points, light settings) on 16 vCPUs (Intel Xeon), summing to 41 min.", "r²SCAN relaxation, 13 runs (spin-polarised): from 19 s (8 atoms, 240 k-points, 2 steps) to 1.9 min (8 atoms, 576 k-points, 5 steps) on 16 vCPUs, summing to 14 min.", "r²SCAN relaxation (8 atoms, 96 k-points, spin-polarised, 6 steps): 1.8 min on 4 vCPUs (Intel Xeon).", "r²SCAN single point, 3 runs (16 atoms, 144 k-points, spin-polarised, light settings): 89 s to 5.6 min each on 16 vCPUs (Intel Xeon), summing to 9.4 min.", "r²SCAN single point (8 atoms, 288 k-points, spin-polarised, light settings): 11 min on 4 vCPUs (Intel Xeon).", "r²SCAN single point with band energies (8 atoms, 576 k-points, bands at 249 k-points, spin-polarised): 27 s on 16 vCPUs (AMD EPYC).", "r²SCAN single point with density of states (8 atoms, 175 k-points, 1,400-point k-mesh for the density of states, spin-polarised): 58 s on 16 vCPUs (Intel Xeon).", "r²SCAN+SOC single point with density of states (8 atoms, 175 k-points, 1,400-point k-mesh for the density of states): 2.4 min on 16 vCPUs (Intel Xeon).", "Together these used 21 vCPU-hours."]}}